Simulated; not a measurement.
{"formula": "BaAg2SiSe2S2", "space_group": "C2", "property": "relaxed structure and formation energy", "method": {"name": "r²SCAN+rVV10", "program": "dft", "known_error": "On compounds with a large volume per atom in our tests, it missed measured formation enthalpies by 0.06 eV per atom and volumes by 1.7% on average. Its competing phases and elements may have used one too. Put on one zero, their energies agreed within 0.13 meV per atom in nine of ten, but about one magnetic run in fifty ended in another state."}, "notes": ["A learned potential took the relaxation's first steps, and DFT finished it. No distortion of lower symmetry was looked for, except any that an order of spins or orbitals brings, so the crystal may be unstable against one.", "The hull is built from a list of measured and predicted phases of these elements, in the same method. Most of those were relaxed by a learned potential and then loosely by DFT, which in a few left the potential's cell as it was.", "In our tests the cohesive energies of 22 transition metals missed by 0.4 eV per atom on average, and a compound carries its elements' errors in proportion.", "A label such as Ag1 counts that element's sites, in the structure's order.", "The formation energy is relative to fcc Ag, bcc Ba, diamond Si, trigonal Se and orthorhombic S₈.", "Our list of phases has no other structure of this formula, so none was compared.", "r²SCAN+rVV10 puts Cu's and Ag's filled d levels too high, so such a compound's gap is typically 0.6 to 1.1 eV too narrow, and can close."], "values": {"formation_energy_eV_per_atom": -0.992, "energy_above_hull_meV_per_atom": 12, "cohesive_energy_eV_per_atom": 4.11, "band_gap_eV": 1.03, "gap_is_direct": false, "least_direct_gap_eV": 1.28, "density_g_per_cm3": 5.17, "volume_Å3_per_atom": 24.23, "magnetic_order": "none", "dimensions_of_bonding": 3, "is_polar": true, "nearest_neighbours_Å": {"Si–S": 2.12, "Si–Se": 2.28, "Ag–S": 2.53, "Ag–Se": 2.56, "Ba–S": 3.28}, "neighbours": {"Ag1": "2 S at 2.53 Å (172° apart), 2 Se at 2.82 Å and 1 Ag at 3.10 Å [AgS₂Se₂, with angles of 91, 93, 122 and 172°]", "Ag2": "2 Se at 2.56 Å (160° apart), 2 S at 2.85 Å and 1 Ag at 3.10 Å [AgSe₂S₂, with angles of 92, 95, 135 and 160°]", "Ba": "4 S (2 at 3.28 and 2 at 3.31 Å) and 4 Se (2 at 3.34 and 2 at 3.38 Å) [BaS₄Se₄ triangular dodecahedron]", "Si": "2 S at 2.12 Å and 2 Se at 2.28 Å [SiS₂Se₂ tetrahedron]", "Se": "1 Si at 2.28 Å, 2 Ag at 2.56 and 2.82 Å and 2 Ba at 3.34 and 3.38 Å", "S": "1 Si at 2.12 Å, 2 Ag at 2.53 and 2.85 Å and 2 Ba at 3.28 and 3.31 Å"}, "shortest_distances_of_other_pairs_Å": {"Ag–Si": 3.68, "Ag–Ba": 3.8, "Ba–Si": 3.93}, "lowest_mixture_of_other_formulas": [{"formula": "Ag8SiSe6", "space_group": "Pmn2_1", "share_of_atoms": 0.469, "formation_energy_eV_per_atom": -0.23, "structure_is_from": "Alexandria"}, {"formula": "Ba2SiSe2S2", "space_group": "P2_1/m", "share_of_atoms": 0.219, "formation_energy_eV_per_atom": -1.835, "structure_is_from": "OQMD"}, {"formula": "BaSi2S5", "space_group": "Fd-3m", "share_of_atoms": 0.167, "formation_energy_eV_per_atom": -1.289, "structure_is_by_analogy": true}, {"formula": "Ba2SiS4", "space_group": "P2_1/m", "share_of_atoms": 0.146, "formation_energy_eV_per_atom": -1.919, "structure_is_by_analogy": true}], "energy_above_that_mixture_meV_per_atom": 12}, "structure": {"cell": {"a": 9.661, "b": 8.041, "c": 6.851, "beta": 133.25}, "sites": [["Ag", "2a", 0, 0, 0], ["Ag", "2a", 0, 0.3857, 0], ["Ba", "2b", 0, 0.6792, 0.5], ["Si", "2b", 0, 0.1685, 0.5], ["Se", "4c", 0.1927, 0.3303, 0.8757], ["S", "4c", 0.18, 0.0226, 0.4933]], "relaxed_in": "r²SCAN+rVV10", "before_relaxation": {"source": "a calculated one from the Open Quantum Materials Database", "space_group": "C2", "cell": {"a": 9.803, "b": 8.25, "c": 6.856, "beta": 132.37}, "sites": [["Ag", "2a", 0, 0, 0], ["Ag", "2a", 0, 0.3772, 0], ["Ba", "2b", 0, 0.6868, 0.5], ["Si", "2b", 0, 0.1734, 0.5], ["Se", "4c", 0.1889, 0.337, 0.87], ["S", "4c", 0.1738, 0.0286, 0.4856]]}}, "notes_on_the_results": {"notes": ["Through its 2 Se and 2 S, each Ag shares edges with 4 Ba, and corners with 4 Ag (Ag–Se/S–Ag 132 to 141°) and 4 Si. Through its 4 Se and 4 S, Ba shares edges with 8 Ag and 2 Si, and corners with 8 Ba and 4 Si. Through its 2 Se and 2 S, Si shares edges with 2 Ba, and corners with 8 Ag and 4 Ba.", "No moments survive from a start with parallel spins.", "The band gap is indirect, from the zone-boundary point k = (0, 1, 0) to Γ. The least direct gap lies at the zone-boundary point k = (0, 1, 0). Here k is in the reciprocal axes of the conventional cell."]}, "run_times": {"relaxation_and_ground_state": ["The learned potential PET-MAD, first guess at the structure, which DFT may not use (8 atoms): 14 s on 4 vCPUs (Intel Xeon).", "r²SCAN+rVV10 single point, 2 runs (8 atoms): 23 s (60 k-points, spin-polarised) and 26 s (192 k-points) on 4 vCPUs (AMD EPYC).", "r²SCAN+rVV10 relaxation (8 atoms, 60 k-points, 8 steps): 12 s on 16 vCPUs (AMD EPYC).", "r²SCAN+rVV10 single point with band energies (8 atoms, 60 k-points, bands at 116 k-points): 12 s on 16 vCPUs (AMD EPYC).", "r²SCAN+rVV10 single point with band energies (8 atoms, 60 k-points, bands at 20 k-points): 16 s on 4 vCPUs (AMD EPYC).", "Together these used 12 vCPU-minutes."]}}